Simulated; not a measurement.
{"formula": "Ti2CoNi9", "space_group": "P4/mmm", "property": "magnetic ground state among collinear orders", "method": {"name": "r²SCAN", "program": "dft", "known_error": "On metals of V to Ni other than oxides and halides in our tests, it told rightly whether a magnet has a net moment or is an antiferromagnet in 82 of 96, made strong magnets' net moments 14% too large on average, and gave moments to 13 of 22 that have no magnetic order. Its competing phases and elements may have used any of our builds. Put on one zero, their energies agreed within 0.13 meV per atom in nine of ten, but about one magnetic run in fifty ended in another state."}, "notes": ["The moments are spins alone, and a site's is that within a sphere whose radius is about 0.4 of its atom's shortest bond.", "A label such as Ni1 counts that element's sites, in the structure's order.", "Moments that are too large can reverse the polarisation's sign, as they do in iron.", "r²SCAN puts the magnetic metals Cr, Fe and Co too low in energy beside many of their compounds, so one that has been made can seem unstable, most of all where that element is among its competing phases.", "In our tests r²SCAN made most magnetic metals' net moments too large, a few by over half. A weak moment can be several times too large, and even a large one may not be real."], "caution": "Some of these results are doubtful; see the notes after them.", "structure": {"cell": {"a": 3.551, "c": 10.627}, "sites": [["Ti", "2g", 0, 0, 0.3294], ["Co", "1a", 0, 0, 0], ["Ni", "1c", 0.5, 0.5, 0], ["Ni", "2e", 0, 0.5, 0.5], ["Ni", "2h", 0.5, 0.5, 0.3318], ["Ni", "4i", 0, 0.5, 0.1618]], "relaxed_in": "r²SCAN", "starting_structure": "a calculated one from the Alexandria database"}, "values": {"magnetic_order": "ferromagnetic", "kind_of_order_is_decided_in_this_method": false, "net_moment_μB_per_formula_unit": 4.34, "magnetisation_T": 0.38, "site_moments_μB": {"Ti": -0.06, "Co": 2.19, "Ni1": 0.73, "Ni3": 0.07, "Ni4": 0.44}, "spin_polarisation_at_fermi_level_percent": -81, "list_of_orders": [{"order": "parallel spins", "energy_meV_per_magnetic_atom": 0}, {"order": "spins opposed in none of the Co–Co pairs at 3.55 Å, none at 5.02 Å and all at 10.63 Å", "energy_meV_per_magnetic_atom": 4.6}, {"order": "spins opposed in 1/4 of the Co–Co pairs at 3.55 Å, half at 5.02 Å and none at 10.63 Å", "energy_meV_per_magnetic_atom": 38}, {"order": "spins opposed in half of the Co–Co pairs at 3.55 Å, half at 5.02 Å and all at 10.63 Å", "energy_meV_per_magnetic_atom": 61}, {"order": "spins opposed in all of the Co–Co pairs at 3.55 Å, none at 5.02 Å and all at 10.63 Å", "energy_meV_per_magnetic_atom": 98}]}, "ground_state": {"method": "r²SCAN", "program": "dft", "energy_above_hull_meV_per_atom": 36}, "notes_on_the_results": {"notes": ["By their coarse meshes of k-points, the list's energies can be several meV off.", "The polarisation is averaged over about 0.1 eV, and is negative since it favours the minority spin.", "The magnetic order is undecided, since the lowest states are too close to rank with confidence. One of them has opposed spins and no net moment, and the values are for another.", "This is the lowest state found from ten collinear starts. The list's distances and energies, per magnetic atom, are from rougher runs with fewer k-points, on the structure relaxed from parallel spins. With the two compared states relaxed and with the full k-points, the best other state lies 0.8 meV per magnetic atom higher. The list leaves out further states, from +80 up. The atoms that count as magnetic here are all of the Co and 1/9 of the Ni."]}}